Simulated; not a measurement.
{"material": "amorphous Ti₆₇Ta₂₈Pb₅ oxide", "nominal_atomic_percent": {"O": 67.64, "Pb": 1.62, "Ta": 9.06, "Ti": 21.68}, "how_its_cells_were_made": "The learned potential PET-MAD-S 1.6 cooled 6 melts of about 100 atoms (starting temperature 3400 to 4400 K) at 76 to 97 K/ps, with its pressure corrected to DFT's, to 45% of their starting temperature, and then to 300 K in a few ps. VASP, in r²SCAN+rVV10 without spin, then relaxed each glass's atoms and volume at 0 K. Springs kept the hot anions from pairing. So fast a quench leaves more disorder than a real glass has, and the composition may really crystallise or unmix.", "cell": "Number 3 of 6. One cell's values scatter about the glass's.", "atoms_in_the_cell": {"O": 69, "Pb": 2, "Ta": 10, "Ti": 21}, "structure": {"method": "A learned potential's quench, last relaxed in r²SCAN+rVV10 by our DFT code.", "cubic_cell_side_angstrom": 10.839, "positions_angstrom": {"O": [[10.78, 9.62, 7.06], [2.65, 6.48, 4.25], [4.6, 3.71, 8.85], [6.29, 4.36, 6.98], [2.26, 2.31, 9.92], [5.81, 8.9, 10.14], [3.17, 5.41, 7.78], [4.48, 10.72, 2.32], [6.05, 0.24, 4.66], [9.1, 3.11, 10.22], [1.95, 6.32, 1.86], [0.58, 3.56, 0.66], [8.82, 1.4, 2.38], [9.78, 2.54, 6.85], [10.51, 7.11, 8.48], [6.67, 4.49, 2.02], [6.55, 2.69, 0.25], [7.9, 9.91, 3.34], [2.05, 3.84, 2.54], [4.92, 6.33, 9.78], [10.69, 6.2, 0.31], [2.29, 2.89, 7.15], [3.67, 8.25, 0.8], [0.51, 1.03, 0.44], [8.82, 10.48, 8.12], [1.56, 1.27, 2.76], [10.54, 10.22, 3.81], [3.83, 2.29, 1.14], [7.49, 5.53, 4.26], [6.34, 10.74, 0.7], [0.83, 5.6, 6.35], [6.26, 2.09, 2.86], [2.08, 7.45, 9.88], [4.48, 9.25, 5.88], [0.92, 0.85, 5.8], [4.27, 5.4, 1.41], [2.36, 9.22, 4.1], [2.53, 0.15, 7.97], [10.83, 5.17, 3.56], [6.88, 8.05, 5.12], [1.23, 8.97, 1.73], [6.63, 6.95, 8.11], [9.25, 4.51, 1.72], [4.34, 3.71, 3.95], [4.73, 6.81, 6.57], [0.0, 1.35, 8.58], [8.52, 7.3, 2.97], [7.54, 5.63, 10.39], [5.72, 0.85, 9.25], [3.25, 0.68, 4.82], [2.42, 5.04, 10.26], [9.38, 4.63, 5.56], [8.28, 8.52, 9.63], [9.53, 9.67, 1.24], [7.48, 2.19, 7.71], [10.78, 7.66, 3.68], [0.49, 9.66, 9.73], [6.52, 9.66, 7.71], [9.4, 7.11, 5.84], [5.16, 8.61, 3.25], [2.74, 10.6, 10.67], [4.71, 1.68, 6.84], [8.92, 4.6, 7.99], [8.45, 0.53, 10.34], [7.42, 2.89, 4.85], [5.23, 5.92, 3.69], [8.84, 0.66, 5.41], [6.48, 7.7, 1.44], [0.59, 4.38, 8.74]], "Pb": [[0.64, 3.58, 5.21], [2.45, 7.38, 6.42]], "Ta": [[3.38, 5.17, 3.05], [1.39, 0.05, 4.15], [6.61, 7.23, 3.43], [7.7, 0.91, 3.94], [5.14, 5.56, 7.95], [6.24, 4.02, 3.73], [7.06, 10.34, 9.43], [1.92, 2.3, 1.17], [7.88, 4.09, 0.51], [5.24, 9.22, 1.32]], "Ti": [[8.04, 3.57, 6.61], [6.91, 7.33, 9.92], [1.59, 7.74, 3.09], [5.9, 8.37, 6.6], [10.07, 3.11, 8.7], [3.5, 6.38, 0.1], [9.44, 9.03, 2.89], [1.54, 0.63, 9.44], [0.25, 4.96, 1.73], [5.72, 2.29, 8.16], [10.04, 5.88, 7.0], [9.56, 0.61, 0.87], [9.39, 6.12, 4.28], [2.67, 3.84, 8.7], [0.79, 6.09, 9.7], [9.93, 0.53, 6.91], [1.91, 9.05, 0.1], [10.04, 9.02, 8.56], [5.51, 1.57, 1.26], [4.55, 10.21, 4.28], [2.94, 1.25, 6.62]]}}, "density": {"method": "The volume that VASP's r²SCAN+rVV10 gave after the learned potential's quench.", "known_error": "It was 4% from the measured density (root mean square) in 45 oxide glasses and dense films.", "g_per_cm3": 5.65}, "thermal_conductivity": {"method": "Calculated by the harmonic theory of Allen and Feldman, in r²SCAN+rVV10 without spin, by our plane-wave PAW DFT code. That relaxed the cell's atoms again at its volume, to 0.003 eV/Å, and found its force constants by perturbation theory, at 500 eV and Γ. They were interpolated to 4×4×4 wavevectors, with the long-ranged forces of the Born charges. A mode's diffusivity sums its couplings to the others by the heat flux, and we gave that sum's delta function a Gaussian's standard deviation of 1.2 meV, which is four spacings of the lower half of the modes. The modes have Bose–Einstein statistics, and the structure is frozen at every temperature. Anharmonicity, the long free paths of sound waves, any electrons' heat and a film's interfaces are left out.", "known_error": "It usually reads low, and it failed its check on films. For about 55 bulk oxide glasses at room temperature, it gave a median 0.8 of the measured value, and 0.65 to 1.1 for eight in ten. About a quarter of those were measured as diffusivities, which we multiplied by our own heat capacities. For 19 oxide and nitride films the median was 0.8 too, but that range was 0.5 to 1.6, and it predicted the changes between one laboratory's films no better than assuming none. In–Zn and In–Ga–Zn oxides read 0.45 to 0.75, and no oxide of Hf or Zr could be checked. Other temperatures are nearly unchecked, and the cold values can be much lower still, as Si₃N₄'s was at 100 K.", "at_300_k_w_per_m_k": 0.843, "along_x_y_and_z_at_300_k_w_per_m_k": [0.844, 0.888, 0.799], "by_temperature_w_per_m_k": {"100 K": 0.386, "150 K": 0.552, "200 K": 0.679, "250 K": 0.773, "300 K": 0.843, "400 K": 0.934, "500 K": 0.987, "600 K": 1.02}}, "dielectric_response": {"method": "Perturbation theory in r²SCAN+rVV10 by our DFT code, on a shifted 2×2×2 mesh, with the ions' part from the harmonic modes at Γ. One soft mode can dominate that part in a cell.", "known_error": "These weren't themselves checked against measurements. In 356 oxide cells both constants were a median 2% above those of a method in VASP, whose static constant erred by about 25% against measured oxides. That one was 1.6 to 1.8 times too high for five of nine films with much La or Zr, and only 0.4 to 0.6 of the four highest measured constants, those of Nb₂O₅, SrTa₂O₆, LaLuO₃ and a bismuth borate.", "electronic_dielectric_constant": 5.01, "static_dielectric_constant": 22.7, "mean_born_charges_e": {"O": -2.57, "Pb": 3.33, "Ta": 6.33, "Ti": 5.1}}, "run_times": ["r²SCAN+rVV10 relaxation, perturbation theory with a field and Allen–Feldman sums in our DFT code (102 atoms): 728 s on 16 vCPUs (AMD EPYC)."]}